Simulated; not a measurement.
{"formula": "MnSbSe", "space_group": "P2_1/c", "property": "orbital make-up of the electronic states", "method": {"name": "r²SCAN, with Löwdin's projections of the states", "program": "our DFT code", "known_error": "In our tests on 61 crystals, our DFT code and VASP agreed within 0.05 eV on a centre and 1 point on a share nine times in ten, but another choice of orbitals often changes a share by 10 to 60% of itself, and typically moves a centre by 0.1 eV, or by 0.3 for an early metal's d and 0.7 for a metal's p."}, "notes": ["Our DFT code projects the states on free atoms' orbitals, made orthogonal by Löwdin's method, and our own script averages over energy, so counts and shares are approximate.", "A shell's centre is the mean energy of the middle 80% of its filled states, over all its element's atoms, and its marks are the means around their 10% and 90% points. Its count includes its share of the bonds, so a formally empty shell has one too.", "Energies are from the Fermi level, and states are counted down to −12 eV, or −17 for Sb 5s, Sb 5p and Se 4p. A shell may have gaps between its marks, so its centre is a mean and needn't be a level. Weight in a distant band can pull a mark far out, and the centre too.", "Densities of states are of both spins, and are converged to about 5%, except beside narrow peaks and in dips. Those at the Fermi level are averaged over about 0.1 eV, so beside a steep edge they take in its tail.", "The rest of the states lies in shells that aren't named, such as most elements' outer s, or in no orbital, as between the atoms. Most metals' empty p shells aren't projected on, so their neighbours' counts and shares take in part of that weight.", "These states are calculated without spin–orbit coupling, which would split Sb 5p and Se 4p.", "The remaining notes are on the crystal's structure and ground state.", "r²SCAN can give a metal moments that are too large, or that the real one lacks, and can choose the wrong order.", "r²SCAN's large moments on Mn made several metals' volumes over 5% too large in our tests."], "structure": {"cell": {"a": 6.725, "b": 6.619, "c": 6.682, "beta": 105.33}, "sites": [["Mn", "4e", 0.2258, 0.0139, 0.2374], ["Sb", "4e", 0.3544, 0.6257, 0.1493], ["Se", "4e", 0.1536, 0.1175, 0.8442]], "relaxed_in": "r²SCAN", "starting_structure": "a calculated one from the Alexandria database"}, "values": {"filled_shells": {"Mn 3d": {"electrons_per_atom": 5.4, "centre_eV": -3.71, "lower_mark_eV": -4.9, "upper_mark_eV": -1.9}, "Sb 5s": {"electrons_per_atom": 1.8, "centre_eV": -9.34, "lower_mark_eV": -11.1, "upper_mark_eV": -4.6}, "Sb 5p": {"electrons_per_atom": 3.4, "centre_eV": -3.08, "lower_mark_eV": -6.5, "upper_mark_eV": -0.9}, "Se 4p": {"electrons_per_atom": 4.7, "centre_eV": -3.94, "lower_mark_eV": -6.1, "upper_mark_eV": -1.7}}, "states_at_the_fermi_level_per_eV_per_atom": 0.24, "mean_states_per_eV_per_atom_in_ranges_from_the_fermi_level": {"−1.5 to 0 eV": 0.38, "−0.3 to 0 eV": 0.19, "0 to 0.3 eV": 0.27, "0 to 1.5 eV": 0.72}, "shares_at_the_fermi_level_percent": {"Sb 5p": 54, "Se 4p": 19, "Mn 3d": 16, "Sb 5s": 3, "the rest": 7}, "states_at_the_fermi_level_per_eV_per_atom_of_its_element": {"Mn 3d": 0.11, "Sb 5s": 0.018, "Sb 5p": 0.39, "Se 4p": 0.14}}, "ground_state": {"method": "r²SCAN", "program": "our DFT code", "energy_above_hull_meV_per_atom": 216, "magnetic_order": "ferromagnetic"}, "notes_on_the_results": {"notes": ["Within 1.5 eV of the Fermi level the density of states, per eV and atom and averaged over about 0.1 eV, is highest (1.19) at +1.35 eV. Within 1.5 eV of the Fermi level it is lowest (0.15) at −0.30 eV."]}, "run_times": {"this_property": ["Our DFT code, r²SCAN single point with density of states (12 atoms, 6×6×6 k-mesh, 10×10×10 k-mesh for the density of states, spin-polarised): 5.4 min on 16 vCPUs (Intel Xeon)."]}}